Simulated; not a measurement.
{"formula": "CsNdTe2", "space_group": "R-3m", "property": "lattice thermal conductivity", "of": {"temperature_K": 600}, "method": {"name": "the phonons' Boltzmann equation with three-phonon, four-phonon and isotope scattering, and wave-like tunnelling between branches, on forces from r²SCAN+rVV10", "program": "Our DFT code, phono3py 4.13 and FourPhonon 1.3, with our own scripts for the force constants", "known_error": "In our tests near 300 K, some in PBEsol, crystals that were too anharmonic for this method or had imaginary modes came out at 0.3 to 4 times the measured value."}, "notes": ["Wavevectors q are in the reciprocal axes of the conventional cell.", "Our tests of these vibrations against measurement had no crystal with a partly filled 4f shell in the core.", "The values leave out spin–orbit coupling.", "The remaining notes are on the crystal's structure and ground state.", "Nd is calculated as trivalent, with its 4f electrons held in the core, so their moment and levels are left out. Its PAW file is pslibrary's, regenerated with an added f projector that was set by agreement with VASP.", "The gap in r²SCAN+rVV10 is typically 20 to 30% too narrow, by our tests.", "With spin–orbit coupling a gap in r²SCAN+rVV10 is usually too narrow, so it needn't be nearer the real one than the gap without.", "The ground state's values with spin–orbit coupling are our DFT code's without it, plus the changes that VASP finds in r²SCAN, since our DFT code can't add it with our PAW files that hold 4f electrons in the core."], "caution": "Some of these results are doubtful; see the notes after them.", "values": {"conductivity_W_per_m_K": null}, "structure": {"cell": {"a": 4.624, "c": 26.644}, "sites": [["Cs", "3a", 0, 0, 0], ["Nd", "3b", 0, 0, 0.5], ["Te", "6c", 0, 0, 0.2324]], "relaxed_in": "r²SCAN+rVV10", "starting_structure": "a measured one from the Crystallography Open Database"}, "ground_state": {"method": "r²SCAN+rVV10", "program": "our DFT code", "energy_above_hull_meV_per_atom": 0, "magnetic_order_without_4f_moments": "none"}, "notes_on_the_results": {"notes": ["The conductivity isn't settled, since in displacements as large as thermal motion's at 600 K the cubic forces are 32.8% of the harmonic ones, and we trust force constants of the lattice at rest only up to 30%. Its phonons' widths are on average 4.0% of their frequencies. The fitted force constants give no imaginary phonon.", "The solution itself came to 0.98 W/(m K), as a mean over directions. That and the figures below may be far off, and count as no values. In our tests, crystals that were too anharmonic mostly came out at 0.4 to 0.9 times their measured conductivities, but CuI at 4 times. The force constants were fitted to the forces in 108 randomly displaced supercells, with Born charges found by perturbation theory in our DFT code with r²SCAN.", "By direction, the solution came to 1.03 W/(m K) in the plane of a and b, and 0.88 along c.", "The heat capacity is 1.00 MJ/(m³ K). In displacements as large as classical thermal motion's, the cubic forces are 33% of the harmonic ones. The strongest bonds set that figure, which says little of a loosely held atom. Over all the modes, most of which carry little heat, the phonons' widths are on average 4.0% of their frequencies. Four-phonon collisions make 16% of the scattering of those that carry the heat.", "Half of the heat is carried by phonons below 38 cm⁻¹, and nine tenths below 77, in a spectrum that reaches 160. Half is carried by free paths of over 7.3 nm, in modes that hold 4.8% of the heat capacity. Half is carried by phonons that are faster than 1.5 km/s, and half by those that live longer than 4.7 ps. These medians follow whichever modes still carry the heat, so more scattering can raise them.", "By frequency, in steps of 20 cm⁻¹ from zero, the shares of the heat are 22, 32, 27, 10, 2 and 3%, with 5% above 120. By branch, counted from the lowest at each wavevector, the first 6 carry 30, 27, 19, 5, 8 and 4%, and the other 6 together 8%.", "These are the 8 modes with the largest shares of the heat on this mesh of 3,969 wavevectors, each with its number of equivalent wavevectors, its frequency, speed and lifetime, and their joint share: branch 1 at q = (0, 1/21, 1/3), ×6, 10 cm⁻¹, 1.8 km/s, 120 ps, 2.7%; branch 2 at q = (1/21, 0, 1/3), ×6, 10 cm⁻¹, 1.9 km/s, 84 ps, 2.1%; branch 3 at q = (1/21, 0, 0), ×6, 13 cm⁻¹, 3.3 km/s, 24 ps, 2.0%; branch 2 at q = (1/21, 0, 0), ×6, 7 cm⁻¹, 2.0 km/s, 56 ps, 1.7%; branch 3 at q = (0, 0, 1/3), ×2, 13 cm⁻¹, 3.1 km/s, 46 ps, 1.3%; branch 1 at q = (1/21, 0, 0), ×6, 7 cm⁻¹, 2.0 km/s, 32 ps, 1.0%; branch 2 at q = (1/21, 1/21, 1/3), ×12, 14 cm⁻¹, 2.2 km/s, 17 ps, 0.9%; branch 1 at q = (1/21, 1/21, 1/3), ×12, 14 cm⁻¹, 2.1 km/s, 17 ps, 0.9%. The modes nearest Γ also stand for the longer waves that the mesh misses, so their shares, and those of the lowest frequencies, depend on the mesh. The four-phonon rates are sampled at random, so the lifetime and share of a mode that is scattered mostly that way can be far off.", "It would be 22% higher without four-phonon scattering, the same with one isotope of each element, and 2% lower by relaxation times, which treat every collision as resisting the flow. Tunnelling between modes gives 10% of it, or 0.09 W/(m K), which is left out of the shares of the heat above. Our own correction for the longest sound waves, which phono3py's mesh samples poorly, gives 5% of the conductivity. In grains of 100 nm, whose walls scatter every phonon, it is 0.85 W/(m K), or 87% as much. That includes 0.09 W/(m K) of tunnelling, which was calculated again with the walls' scattering added to the modes' widths. Of the heat in those grains, tunnelling aside, half is carried below 41 cm⁻¹ and nine tenths below 82, and the lowest three branches carry 72%. With tunnelling, the conductivity within such a grain is 0.91 W/(m K) along a, 0.91 along b and 0.74 along c. Tunnelling isn't calculated again for the mean values without four-phonon scattering and with one isotope of each element, but is held at 0.09 W/(m K).", "By the fitted force constants, the lowest optical mode at Γ is 54 cm⁻¹, moving the atoms mostly perpendicular to c, with 74% of its kinetic energy on Cs and 16% on Nd; and the lowest mode of the waves that double the cell, at q = (0, 0, 3/2), is 28 cm⁻¹, moving the atoms mostly perpendicular to c, with 58% of its kinetic energy on Te and 42% on Nd. Under 40 cm⁻¹ the fit can be off by tens of cm⁻¹, and can hide a weak instability. A mode can be low because its atoms are heavy, so these shares needn't show which atom is held most loosely.", "At 600 K its phonons are strongly damped. Heat then also shifts their frequencies, which is left out, and can change the value by a third or more. The 4f levels of Nd, which scatter phonons and hold heat in a real crystal, are left out.", "A separate calculation of its harmonic spectrum, by frozen waves, found no imaginary mode at its own wavevectors.", "The remaining notes are on the crystal's structure and ground state.", "The ground state's band edges weren't searched for again with spin–orbit coupling, so its gap with that may be too wide."]}, "run_times": {"this_property": ["Drawing of randomly displaced supercells: 1 s on 4 vCPUs (Intel Xeon).", "Our DFT code, r²SCAN+rVV10 single point, 56 runs: from 15 s (16 atoms, 2×2×2 k-mesh) to 36 s (32 atoms, 4 k-points) on 4 vCPUs (AMD EPYC), summing to 22 min.", "Our DFT code, r²SCAN+rVV10 single point, 56 runs: from 6 s (24 atoms, 2×2×2 k-mesh) to 32 s (32 atoms, 2×2×2 k-mesh) on 16 vCPUs, summing to 13 min.", "Our DFT code, r²SCAN DFPT permittivity and Born charges with their ground state (4 atoms, 100 k-points, 240-point k-mesh for the field's response in a reduced basis, 1,920-point k-mesh for the sum of the electric susceptibility): 4.1 min on 4 vCPUs (AMD EPYC).", "phono3py and FourPhonon, phonon Boltzmann transport with three-phonon scattering and randomly sampled four-phonon processes, after a fit of force constants to given forces (4 atoms, 3,969 three-phonon q-points): 5.0 min on 16 vCPUs (AMD EPYC).", "Together these used 6.5 vCPU-hours."]}}